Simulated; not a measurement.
{"formula": "Sr2Pt3AuSi4", "space_group": "P-4m2", "property": "Bader charges", "method": {"name": "r²SCAN, with Bader's analysis of the density", "program": "our DFT code", "known_error": "In our tests on over 100 crystals, our DFT code's and VASP's mean charges of an element differed by 0.01 e in the median, and by about 0.3 e at most, in perchlorates, where our DFT code's match a calculation with all the electrons."}, "notes": ["Sites are numbered by element in the order of the structure's list, and are given only where an element's atoms differ by 0.05 e or more.", "A Bader charge is not an oxidation state: in a salt it's usually smaller, and in an alloy it also counts how the atoms share the space.", "Our own script averages the atoms' charges, and gives any maximum of the density on a bond between two like atoms of a non-metal or metalloid to those atoms.", "Electrons between the atoms, as in an electride, count as an atom's unless the density has a maximum there.", "The values leave out spin–orbit coupling."], "structure": {"cell": {"a": 4.336, "c": 9.931}, "sites": [["Sr", "2g", 0, 0.5, 0.2552], ["Pt", "1a", 0, 0, 0], ["Pt", "2g", 0, 0.5, 0.619], ["Au", "1b", 0.5, 0.5, 0], ["Si", "1c", 0.5, 0.5, 0.5], ["Si", "1d", 0, 0, 0.5], ["Si", "2g", 0, 0.5, 0.8671]], "relaxed_in": "r²SCAN", "starting_structure": "a calculated one from the Alexandria database"}, "values": {"mean_charges_e": {"Sr": 1.4, "Pt": -1.56, "Au": -0.88, "Si": 0.69}, "charges_of_unlike_sites_e": {"Pt1": -1.11, "Pt2": -1.79, "Si1": 0.81, "Si2": 0.8, "Si3": 0.58}, "mean_basin_volumes_Å3": {"Sr": 16.8, "Pt": 25.0, "Au": 22.5, "Si": 13.9}}, "ground_state": {"method": "r²SCAN", "program": "our DFT code", "energy_above_hull_meV_per_atom": 21, "magnetic_order": "none"}, "run_times": {"this_property": ["Our DFT code, r²SCAN single point with Bader charges (10 atoms, 486 k-points): 38 s on 4 vCPUs (AMD EPYC)."]}}